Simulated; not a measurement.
{"formula": "HgPdCl6", "space_group": "P-31c", "property": "spin–orbit splittings at the band edges", "method": {"name": "r²SCAN with spin–orbit coupling", "program": "dft", "known_error": "In our tests on 11 semiconductors with no atom heavier than tellurium, r²SCAN's split-off energies were typically 5% under the measured ones (in Carrier and Wei, arXiv:cond-mat/0403409), while its gaps are usually too narrow, and its spin splittings have had only one test against measurement (Sakano et al., arXiv:1205.3005)."}, "notes": ["The bands, and so the gap, were made self-consistent with spin–orbit coupling, with no atom moved.", "The crystal has an inversion, which with time reversal keeps every level twofold, so no band's spins are split.", "Coordinates of k are in the reciprocal axes of the conventional cell.", "The remaining notes are on the crystal's structure and ground state.", "In our tests on compounds of Rh, Ir, Pd, Pt or Au with oxygen or a halogen, the gap in r²SCAN+rVV10 was typically 30 to 50% narrower than HSE06's, which may itself be too wide."], "caution": "The crystal's structure or ground state is in some doubt; see the notes after the results.", "structure": {"cell": {"a": 6.429, "c": 11.168}, "sites": [["Hg", "2a", 0, 0, 0.25], ["Pd", "2c", "1/3", "2/3", 0.25], ["Cl", "12i", 0.0392, 0.3744, 0.1275]], "relaxed_in": "r²SCAN+rVV10", "starting_structure": "a guess, made by putting other elements into another crystal's structure, and relaxing or resizing it with learned potentials"}, "values": {"r²SCAN_gap_without_the_coupling_eV": 1.35, "r²SCAN_gap_with_the_coupling_eV": 1.32, "valence_top_at": "near k = (0.67, −0.33, 0.33)", "conduction_bottom_at": "near k = (0.44, −0.22, 0.33)", "valence_spin_splitting_meV": 0, "valence_spin_splitting_coefficient_α_eV_Å": 0, "conduction_spin_splitting_meV": 0, "conduction_spin_splitting_coefficient_α_eV_Å": 0}, "ground_state": {"method": "r²SCAN+rVV10", "program": "dft", "energy_above_hull_meV_per_atom": 6, "magnetic_order": "none"}, "notes_on_the_results": {"notes": ["Without the coupling, neither edge is a threefold level that lies clear of the other bands, so no split-off energy is given.", "The remaining notes are on the crystal's structure and ground state.", "The crystal's relaxation began in space group C2/c with 16 atoms in the primitive cell, and ended within 0.03 Å of the higher symmetry of space group P-31c.", "The crystal lies 6 meV per atom above another structure of this formula, one from our own calculations in space group P4_2/m."]}, "run_times": {"this_property": ["r²SCAN single point (16 atoms, 24 k-points): 9 s on 4 vCPUs (Intel Xeon).", "r²SCAN single point (16 atoms, 108 k-points): 15 s on 16 vCPUs (Intel Xeon).", "r²SCAN single point with band energies, 3 runs (16 atoms, 24 k-points): from 8 s (bands at 46 k-points) to 15 s (bands at 76 k-points) on 16 vCPUs (Intel Xeon), summing to 33 s.", "r²SCAN+SOC single point with band energies (16 atoms, 24 k-points, with a search for the band edges over many further k-points): 24 s on 16 vCPUs (Intel Xeon).", "Together these used 20 vCPU-minutes."]}}